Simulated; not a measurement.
{"material": "amorphous SiO₂/largely crystalline HfO₂ with an oxide layer of 75% Al and 25% Ac", "family": "dipole layers between amorphous silica and largely crystalline hafnia", "design": {"dopant": "Ac", "codopant": "Al", "share": 75}, "added_cations_1e14_per_cm2": {"Ac": 1.81, "Al": 5.44}, "method": "Learned potentials made this structure. NEP89 quenched the two films, and PET-MAD relaxed them, and then, with every mass set to 25 u, melted the middle of the stack at 5000 K, held it at 3200 K for 4.5 ps, cooled it to 1400 K in 9 ps and then to 100 K, and relaxed it. r²SCAN at 500 eV (PAW, Γ point, dipole correction) then relaxed it for up to 12 steps, towards 0.12 eV/Å. Atoms tagged 0 stayed where the potentials put them, and those tagged 2 moved as one body. The undoped stacks' and crystalline oxides' values were calculated beforehand in the DFT code, with the same PAW files. A threshold shift is the vacuum step of a blank, which is the same stack with a layer of HfO₂, less this stack's.", "check_against_measurements": "This method missed its check: for six elements, differences between mean shifts were 0.32 V off, where 0.25 was allowed and predicting no change gives 0.44. That supports a large change's direction, and not its size. The other quantities are unchecked. No measured shift was compared for Ac. Measured with Al alone, in other stacks: +40 mV for each 10¹⁴/cm² (Suarez-Segovia et al., IEEE Electron Device Letters), and +0.12 V for 0.56 nm of its oxide (Zheng et al., IEEE Transactions on Electron Devices, 2022).", "limits": "There is no silicon channel, gate metal or fixed charge, and the layer was put at the interface by hand. The potentials have no explicit long-range electrostatics. PET-MAD's energies favour large dipoles more than r²SCAN's do, so it probably exaggerates differences between layers. The slab's free faces can set its gap. The melt's height is fixed by an assumed volume for each oxide, which the added thickness mostly repeats.", "note": "This is one small glass. Its step scatters from glass to glass by 0.6 to 1.2 V, depending on the layer, so only the mean of many is a prediction. A state's shares are as the DFT code divides it among the atoms, and another division would give other shares.", "zero_of_the_shifts": "The blank only adds HfO₂ to HfO₂, which should shift nothing, yet its vacuum step lies 0.26 ± 0.05 V from that of the stack with no layer, for an unknown cause. So the zero of these shifts is unsure by about that much, and those from the blank were mostly more negative than the measured ones. This layer's mean shift is negative from the blank and positive from the stack with no layer, so the calculation doesn't show which way it moves a threshold.", "threshold_shift_of_all_cells_V": {"mean": -0.082, "standard_error": 0.082, "cells": 128, "mean_from_the_stack_with_no_layer": 0.183}, "r2SCAN": {"vacuum_step_hafnia_less_silica_eV": -2.198, "slab_gap_eV": 3.354, "highest_filled_state_shares": {"O": 0.91, "Si": 0.03, "Hf": 0.0, "Al": 0.01, "Ac": 0.05}, "lowest_empty_state_shares": {"O": 0.4, "Si": 0.0, "Hf": 0.6, "Al": 0.0, "Ac": 0.0}, "threshold_shift_V": 1.247, "largest_force_left_eV_per_angstrom": 0.597, "dopants": {"Ac": {"effective_coordination_number": 5.66, "oxygen_bond_angstrom": 2.527, "share_of_its_oxygens_on_Si": 0.73, "share_of_its_oxygens_on_Hf": 0.27}, "Al": {"effective_coordination_number": 4.19, "oxygen_bond_angstrom": 1.788, "share_of_its_oxygens_on_Si": 0.48, "share_of_its_oxygens_on_Hf": 0.57}}, "Si_O_Si_bridges": 41, "oxygens_on_one_Si": 15, "O_O_bonds": 0}, "structure_from_the_learned_potentials": {"cell_angstrom": [10.5, 10.5, 29.0], "elements": "O O O O Si O O Si O O O Si O O Si O O Si O O O O O O O O O O Si O Si O Si O O Si O Si O O O O Si O Si O O Si O O Si Si Si O O Si O O O O O Si Si O Si Si O Si Si Si O O O O O O O O O O Hf Hf Hf Hf Hf O Hf O O Hf Hf O O O O O O O O Hf O O O Hf Hf O Hf O O Hf Hf O Hf O O Hf O O O O O O Hf O O Hf Hf Hf O O Hf Hf Hf O Hf O O O O O O O O O Al O Ac O O O Al O O O O Al O O Al Al Ac Al O O", "tags": "01000010101100001000110010110110011101110110101010101000111111100011011021212121222121112212122222112212122111122221211112211211211122221111122111111111111111111111", "positions_angstrom": [[1.927, 1.31, 7.814], [7.713, 7.914, 12.239], [3.949, 4.829, 6.043], [0.362, 1.265, 5.693], [1.901, 1.433, 6.181], [4.692, 8.739, 5.559], [8.644, 5.524, 12.395], [2.369, 4.428, 6.173], [2.298, 8.308, 10.785], [0.579, 6.617, 7.616], [10.452, 7.387, 12.276], [9.628, 4.49, 13.241], [9.398, 4.539, 7.394], [5.057, 4.369, 8.243], [8.849, 8.543, 6.238], [2.846, 0.21, 5.666], [6.08, 9.972, 15.956], [0.757, 1.27, 8.93], [10.086, 7.746, 5.517], [2.122, 8.178, 6.038], [8.986, 10.017, 12.877], [0.159, 3.873, 12.105], [7.41, 8.107, 5.606], [7.438, 3.297, 8.619], [5.136, 2.848, 10.245], [5.612, 6.641, 6.852], [4.741, 7.934, 9.733], [8.881, 9.52, 15.838], [5.364, 5.053, 6.812], [2.53, 3.483, 10.963], [3.077, 2.855, 15.2], [6.166, 9.104, 7.677], [8.04, 3.655, 7.142], [4.072, 1.297, 11.874], [0.468, 5.034, 9.765], [9.079, 8.425, 9.42], [9.86, 1.13, 8.126], [1.222, 9.523, 10.903], [1.982, 2.472, 16.457], [0.352, 2.538, 9.82], [2.357, 2.89, 5.619], [8.076, 9.475, 10.215], [9.019, 6.961, 11.737], [6.804, 4.389, 6.331], [4.03, 2.918, 11.453], [1.598, 4.3, 7.628], [4.384, 9.248, 11.991], [5.981, 8.136, 6.369], [6.561, 0.033, 12.034], [1.528, 5.65, 5.418], [5.062, 0.101, 11.386], [9.491, 1.085, 6.538], [6.096, 3.93, 9.448], [8.904, 10.156, 6.087], [3.611, 9.394, 7.865], [0.962, 7.053, 6.099], [4.478, 3.817, 12.692], [10.498, 8.972, 9.97], [8.879, 6.969, 10.115], [1.518, 0.336, 10.017], [6.479, 5.041, 10.509], [7.838, 9.541, 11.85], [3.855, 7.986, 11.104], [8.875, 8.168, 7.812], [4.966, 9.235, 8.756], [0.256, 5.11, 8.132], [3.906, 6.68, 12.015], [0.939, 3.74, 10.68], [3.306, 9.262, 6.265], [7.61, 0.038, 16.039], [5.153, 10.486, 9.763], [8.444, 2.309, 6.318], [2.555, 6.519, 23.52], [2.511, 0.659, 19.815], [2.551, 1.27, 23.523], [2.378, 2.263, 13.88], [6.053, 8.96, 23.579], [4.34, 5.525, 17.681], [4.3, 1.31, 21.569], [0.258, 0.551, 17.621], [9.554, 5.148, 22.049], [4.303, 2.563, 23.153], [0.804, 7.812, 23.15], [9.742, 4.269, 18.245], [7.802, 7.812, 23.15], [0.811, 5.548, 17.792], [0.948, 6.88, 19.419], [9.505, 0.056, 19.847], [7.802, 1.312, 21.568], [0.804, 2.562, 23.151], [0.67, 1.419, 19.451], [2.554, 8.96, 23.582], [7.896, 5.228, 18.087], [0.805, 4.034, 21.762], [0.799, 1.311, 21.567], [2.554, 3.711, 23.58], [9.552, 6.516, 23.521], [7.8, 6.562, 21.566], [4.587, 7.973, 17.501], [1.913, 8.77, 16.148], [6.052, 6.519, 23.52], [9.554, 3.708, 23.574], [4.482, 0.254, 17.759], [2.556, 10.398, 22.054], [9.491, 9.287, 18.108], [6.053, 1.27, 23.523], [6.053, 5.148, 22.05], [9.593, 7.881, 19.583], [9.641, 5.399, 19.943], [7.793, 6.734, 19.464], [4.356, 1.414, 19.4], [7.803, 9.285, 21.763], [6.053, 10.399, 22.053], [9.554, 8.956, 23.574], [6.054, 3.71, 23.577], [7.769, 1.375, 19.517], [4.301, 6.56, 21.564], [2.821, 7.157, 15.667], [6.026, 0.086, 19.868], [4.008, 3.11, 18.429], [6.017, 5.383, 19.861], [4.303, 4.033, 21.763], [4.303, 7.81, 23.151], [7.729, 0.278, 17.73], [7.876, 1.292, 15.158], [7.804, 2.563, 23.151], [5.968, 9.226, 18.189], [5.966, 4.178, 18.089], [4.303, 9.283, 21.764], [2.6, 5.376, 19.766], [2.514, 4.274, 17.683], [4.221, 6.798, 19.444], [9.555, 10.398, 22.051], [0.807, 9.284, 21.764], [2.554, 5.148, 22.05], [7.803, 4.035, 21.762], [9.264, 2.633, 19.374], [0.098, 5.169, 14.308], [1.097, 3.193, 18.748], [7.736, 8.201, 17.931], [0.718, 8.346, 17.708], [9.554, 1.266, 23.523], [0.802, 6.559, 21.566], [2.617, 7.942, 19.568], [9.914, 9.745, 14.307], [6.251, 2.611, 19.351], [1.785, 6.448, 13.42], [9.65, 2.993, 16.513], [4.454, 2.075, 15.519], [1.336, 10.063, 12.473], [0.387, 1.722, 16.256], [5.557, 6.332, 15.014], [5.981, 7.901, 19.714], [8.473, 3.61, 13.933], [0.655, 8.507, 14.737], [1.951, 0.578, 13.782], [6.825, 3.455, 16.532], [3.036, 10.235, 15.178], [8.127, 2.967, 15.494], [4.442, 6.655, 16.217], [6.0, 5.571, 12.807], [4.519, 0.425, 15.964], [3.105, 4.431, 15.636], [0.431, 0.656, 14.828]]}, "structure_after_r2SCAN": {"cell_angstrom": [10.5, 10.5, 29.0], "elements": "O O O O Si O O Si O O O Si O O Si O O Si O O O O O O O O O O Si O Si O Si O O Si O Si O O O O Si O Si O O Si O O Si Si Si O O Si O O O O O Si Si O Si Si O Si Si Si O O O O O O O O O O Hf Hf Hf Hf Hf O Hf O O Hf Hf O O O O O O O O Hf O O O Hf Hf O Hf O O Hf Hf O Hf O O Hf O O O O O O Hf O O Hf Hf Hf O O Hf Hf Hf O Hf O O O O O O O O O Al O Ac O O O Al O O O O Al O O Al Al Ac Al O O", "tags": "01000010101100001000110010110110011101110110101010101000111111100011011021212121222121112212122222112212122111122221211112211211211122221111122111111111111111111111", "positions_angstrom": [[1.927, 1.31, 7.814], [7.495, 8.05, 12.184], [3.949, 4.829, 6.043], [0.362, 1.265, 5.693], [1.901, 1.433, 6.181], [4.692, 8.739, 5.559], [8.563, 5.646, 12.398], [2.369, 4.428, 6.173], [2.279, 8.141, 10.592], [0.579, 6.617, 7.616], [10.141, 7.662, 12.53], [9.485, 4.528, 13.186], [9.398, 4.539, 7.394], [5.057, 4.369, 8.243], [8.849, 8.543, 6.238], [2.846, 0.21, 5.666], [6.161, 9.721, 15.307], [0.757, 1.27, 8.93], [10.086, 7.746, 5.517], [2.122, 8.178, 6.038], [9.008, 10.134, 12.487], [0.149, 4.045, 12.09], [7.41, 8.107, 5.606], [7.438, 3.297, 8.619], [5.164, 3.123, 10.471], [5.612, 6.641, 6.852], [4.796, 7.936, 9.725], [9.016, 9.243, 15.202], [5.364, 5.053, 6.812], [2.481, 3.574, 10.832], [3.278, 2.868, 14.319], [6.166, 9.104, 7.677], [8.04, 3.655, 7.142], [3.98, 1.301, 11.692], [0.408, 5.033, 9.748], [9.004, 8.432, 9.388], [9.86, 1.13, 8.126], [1.23, 9.39, 10.679], [2.151, 2.362, 15.765], [0.323, 2.476, 9.901], [2.357, 2.89, 5.619], [7.953, 9.494, 10.056], [8.816, 7.124, 11.814], [6.804, 4.389, 6.331], [3.862, 2.917, 11.434], [1.598, 4.3, 7.628], [4.223, 9.293, 11.88], [5.981, 8.136, 6.369], [6.45, 0.101, 11.942], [1.528, 5.65, 5.418], [4.976, 0.106, 11.283], [9.491, 1.085, 6.538], [6.139, 4.019, 9.428], [8.904, 10.156, 6.087], [3.611, 9.394, 7.865], [0.962, 7.053, 6.099], [4.081, 3.702, 12.856], [10.468, 8.938, 9.81], [8.86, 7.036, 10.199], [1.547, 0.283, 9.949], [6.626, 5.199, 10.353], [7.742, 9.648, 11.687], [3.844, 7.931, 11.044], [8.875, 8.168, 7.812], [4.966, 9.235, 8.756], [0.256, 5.11, 8.132], [3.947, 6.653, 11.984], [0.865, 3.756, 10.657], [3.306, 9.262, 6.265], [7.73, -0.267, 15.341], [5.124, 10.541, 9.68], [8.444, 2.309, 6.318], [2.58, 6.314, 22.825], [2.554, 0.474, 19.145], [2.576, 1.064, 22.828], [2.247, 2.116, 13.29], [6.077, 8.754, 22.884], [4.294, 5.352, 17.147], [4.325, 1.104, 20.874], [0.414, 0.33, 16.998], [9.578, 4.943, 21.354], [4.328, 2.357, 22.458], [0.829, 7.606, 22.455], [9.763, 4.081, 17.524], [7.826, 7.607, 22.455], [0.857, 5.347, 17.128], [0.958, 6.667, 18.742], [9.517, -0.118, 19.157], [7.827, 1.107, 20.873], [0.828, 2.356, 22.456], [0.693, 1.231, 18.782], [2.578, 8.754, 22.887], [7.934, 5.063, 17.4], [0.829, 3.828, 21.067], [0.824, 1.105, 20.872], [2.578, 3.505, 22.885], [9.576, 6.311, 22.826], [7.825, 6.356, 20.871], [4.525, 7.877, 16.909], [2.348, 8.615, 15.811], [6.076, 6.313, 22.826], [9.578, 3.502, 22.879], [4.584, 0.122, 17.082], [2.58, 10.193, 21.359], [9.594, 9.086, 17.385], [6.077, 1.064, 22.828], [6.078, 4.943, 21.355], [9.621, 7.685, 18.893], [9.684, 5.199, 19.25], [7.84, 6.559, 18.759], [4.399, 1.25, 18.73], [7.827, 9.079, 21.068], [6.078, 10.193, 21.358], [9.578, 8.751, 22.879], [6.078, 3.505, 22.882], [7.781, 1.26, 18.753], [4.326, 6.354, 20.869], [3.133, 7.016, 15.026], [6.08, -0.103, 19.181], [4.077, 2.929, 17.746], [6.062, 5.184, 19.197], [4.327, 3.827, 21.068], [4.327, 7.605, 22.456], [7.818, 0.04, 17.044], [7.848, 1.039, 14.498], [7.828, 2.357, 22.456], [6.044, 9.055, 17.542], [5.99, 3.988, 17.497], [4.328, 9.077, 21.069], [2.602, 5.187, 19.164], [2.534, 4.041, 16.983], [4.218, 6.631, 18.822], [9.579, 10.192, 21.356], [0.832, 9.079, 21.069], [2.578, 4.942, 21.355], [7.827, 3.829, 21.067], [9.308, 2.47, 18.712], [-0.162, 5.147, 14.366], [1.125, 2.981, 18.049], [7.778, 8.009, 17.265], [0.854, 8.15, 17.14], [9.578, 1.06, 22.828], [0.827, 6.354, 20.871], [2.636, 7.76, 18.963], [10.242, 9.351, 13.544], [6.215, 2.469, 18.9], [1.7, 6.184, 13.274], [9.769, 2.714, 15.887], [4.584, 1.997, 14.816], [1.204, 9.788, 12.272], [0.583, 1.531, 15.646], [5.948, 5.765, 15.024], [6.014, 7.701, 19.032], [8.288, 3.521, 13.584], [1.037, 8.378, 14.48], [2.011, 0.405, 13.406], [7.078, 2.852, 16.364], [3.178, 10.145, 14.651], [8.181, 2.611, 15.048], [4.599, 6.44, 15.751], [6.024, 5.334, 12.652], [4.688, 0.361, 15.311], [3.076, 4.388, 14.971], [0.484, 0.431, 14.318]]}, "run_times": ["melt and quench of 2 cells with the learned potential PET-MAD, 64 runs (164 atoms): 2,962 to 7,570 s each on 4 vCPUs (AMD EPYC).", "r²SCAN relaxation, 128 runs (164 atoms): 256 to 1,338 s each on 16 vCPUs (AMD EPYC, Intel Xeon).", "HSE06 single point, 4 runs (164 atoms): 573 to 1,251 s each on 16 vCPUs (AMD EPYC, Intel Xeon)."]}